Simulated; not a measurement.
{"formula": "Ca5Al2P6", "space_group": "Pbam", "property": "point defect", "of": {"defect": "Ca vacancy", "site": ["Ca", "4g", 0.1782, 0.5101, 0]}, "method": {"name": "r²SCAN supercell at one k-point, searched from several starting structures in PBEsol, corrected for its size, and set against HSE06's band edges", "program": "VASP 6.6.1, with our DFT code for the band edges and the permittivity, and pydefect 0.10.1 for the correction"}, "notes": ["Charges from +2 to −2 were calculated, in a supercell of 78 atoms whose images lie 11.1 Å apart. There, at one mean-value k-point, away from Γ, VASP relaxed twelve defect structures with PBEsol, and then, with r²SCAN, the best at each charge that the defect held. A relaxation stops, often at its first step in the second functional, once it is predicted to gain under 4 meV more in the first or 8 meV in the second, and that gain is counted. One that runs out of steps may have up to 50 meV left. The size correction (after Kumagai and Oba) uses a static permittivity of 14.8 to 16.6 by axis. Of three sites it is on the one that is lowest at a charge of 0, by 0.17 and 0.27 eV in PBEsol. Its other charges were started only there, and on another site its levels may differ.", "Two or more of the vacancy's holes can bond the anions around it in many ways, and the search began from few of those. In our tests on cations' vacancies a wider one lowered some states by over 1 eV, and changed the stable charges of 25 of 38, mostly by adding a positive one low in the gap. So at the charges that hold that many holes the energy may be too high, and a stable charge or a level may be missing or wrong. Whether a charge more positive than −1 is stable isn't known, since that turns on an energy that this method can't give."], "caution": "Some of these results are doubtful; see the notes after them.", "values": {"host_band_gap_eV": 1.19, "stable_charges": [-1, -2], "further_charges_may_be_stable": true, "transition_levels": [{"charges": "-1/-2", "above_valence_band_eV": null, "below_conduction_band_eV": null}], "formation_energy_with_fermi_level_at_valence_band_top_eV": {"-1": null, "-2": 2.76}, "formation_energy_with_fermi_level_in_mid_gap_eV": 1.56, "growth_for_these_energies": {"favours_the_defect": "most", "chemical_potentials_from_elements_at_0_K_eV": {"Ca": -2.16}, "in_equilibrium_with": ["the phases into which the crystal would decompose, in its place", "solid CaP from the Materials Project", "solid Ca₅P₈ from the Materials Project"]}, "opposite_growth": {"chemical_potentials_from_elements_at_0_K_eV": {"Ca": -2.0}, "in_equilibrium_with": ["the phases into which the crystal would decompose, in its place", "solid CaP from the Materials Project", "solid Ca₃Al₂P₄ from the Materials Project", "solid Ca₃AlP₃ (structure by analogy)"], "adds_to_formation_energy_eV": 0.16}}, "structure": {"cell": {"a": 11.111, "b": 12.765, "c": 4.026}, "sites": [["Ca", "2a", 0, 0, 0], ["Ca", "4g", 0.0891, 0.2536, 0], ["Ca", "4g", 0.1782, 0.5101, 0], ["Al", "4h", 0.1707, 0.7115, 0.5], ["P", "4g", 0.1592, 0.8134, 0], ["P", "4h", 0.0139, 0.4121, 0.5], ["P", "4h", 0.1594, 0.1008, 0.5]], "relaxed_in": "r²SCAN", "starting_structure": "a calculated one from the Alexandria database"}, "ground_state": {"method": "r²SCAN", "program": "our DFT code", "energy_above_hull_meV_per_atom": 12, "magnetic_order": "none"}, "notes_on_the_results": {"notes": ["Aligned by the mean electrostatic potential, HSE06's valence-band top lies 0.26 eV below r²SCAN's, and its conduction-band bottom 0.13 eV above r²SCAN's, whose gap is 0.81 eV with the supercell's settings. Unless it is said below, a deep level stays put while those edges move, so its depth changes by that edge's shift.", "The level (−1/−2) isn't settled: at a charge of −1, its hole might trap itself in so polar a crystal, and no distortion that would trap it was calculated. At a charge of 0 the hole has a wide orbital made of the band's own states, so that hole's energy is counted from the valence-band top, and moves with it from r²SCAN to HSE06.", "At a charge of 0, its 7 nearest P (at first 2.94 to 3.10 Å away) move about 0.05 Å outwards, its 2 nearest Al (at first 3.27 Å away) move about 0.1 Å inwards, and its 2 nearest Ca (at first 3.42 to 3.58 Å away) move about 0.2 Å inwards. At a charge of −2, its 7 nearest P (at first 2.94 to 3.10 Å away) move about 0.1 Å outwards, its 2 nearest Al (at first 3.27 Å away) move about 0.15 Å inwards, and its 2 nearest Ca (at first 3.42 to 3.58 Å away) move about 0.25 Å inwards.", "These energies put the crystal 12 meV per atom above its competing phases of other formulas, which is within the functional's error, so it is taken as level with them, which narrows the chemical potentials' range or fixes them.", "These further numbers aren't settled. A state at a charge of −1 isn't counted, since a carrier might trap itself more deeply. If it is counted, then by r²SCAN's own states, at 0, −1 and −2, (−1/−2) lies 0.26 eV above the valence-band top. A carrier in a wide orbital is counted from its band edge there, and moves with it from r²SCAN to HSE06. The energy of so spread a hole depends on the cell. At its one k-point, the perfect crystal's highest filled level lies 0.21 eV below the valence-band top.", "These numbers aren't settled, and are only for information. With the Fermi level at the valence-band top, the formation energy came out at 2.58 eV at a charge of 0 and 2.63 eV or less at −1. A bound isn't a run's energy, but that of the next charge with a weakly bound carrier added.", "The remaining notes are on the crystal's structure and ground state.", "At its size, the gap in r²SCAN is typically 20 to 40% too narrow, by our tests, and can be under half the real one."], "on_the_method": {"known_error": "This sort of defect wasn't checked systematically, but donors' levels deeper than 0.1 eV were 0.4 eV from measured ones on average, and anion vacancies' 0.6 eV; formation energies were 0.5 eV off for Schottky and Frenkel pairs, nearly all in halides, and a like calculation of neutral oxygen vacancies was 0.8 eV off."}}, "run_times": {"this_property": ["Our DFT code, r²SCAN single point (26 atoms, 20 k-points): 8 s on 4 vCPUs (AMD EPYC).", "Our DFT code, HSE06 single point with band energies (26 atoms, 32 k-points, bands at 2 k-points): 3.2 min on 32 vCPUs (AMD EPYC).", "Our DFT code, r²SCAN single point with band energies (26 atoms, 63 k-points, bands at 4 k-points): 7 s on 16 vCPUs (AMD EPYC).", "Our DFT code, r²SCAN DFPT Γ-point phonons, permittivity and Born charges with their ground state (26 atoms, 48 k-points, 144-point k-mesh for the density and further k-points of its own for the field's response): 5.3 min on 16 vCPUs (AMD EPYC).", "pydefect, finite-size charge corrections, 10 runs: 2 to 3 s each on 4 vCPUs (AMD EPYC), summing to 29 s.", "Its runs, timed or not, include those on the perfect crystal, and any on an element, but not those behind its hull of competing phases."]}}